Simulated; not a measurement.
{"formula": "ScMoO4Cl", "space_group": "C2/m", "property": "Bader charges", "method": {"name": "r²SCAN, with Bader's analysis of the density", "program": "our DFT code", "known_error": "In our tests on over 100 crystals, our DFT code's and VASP's mean charges of an element differed by 0.01 e in the median, and by about 0.3 e at most, in perchlorates, where our DFT code's match a calculation with all the electrons."}, "notes": ["A Bader charge is not an oxidation state: in a salt it's usually smaller, and in an alloy it also counts how the atoms share the space.", "Our own script averages the atoms' charges, and gives any maximum of the density on a bond between two like atoms of a non-metal or metalloid to those atoms.", "The remaining notes are on the crystal's structure and ground state.", "In a wide-gap oxide of Ti, V, Nb, Ta, Mo or W, the gap in r²SCAN is typically 0 to 15% below the measured edge of absorption, by our tests."], "values": {"mean_charges_e": {"Sc": 2.15, "Mo": 2.78, "O": -1.06, "Cl": -0.7}, "mean_basin_volumes_Å3": {"Sc": 8.9, "Mo": 11.5, "O": 18.1, "Cl": 32.0}}, "structure": {"cell": {"a": 9.37, "b": 6.986, "c": 9.348, "beta": 120.01}, "sites": [["Sc", "4i", 0.1805, 0, 0.2179], ["Mo", "4i", 0.3696, 0, 0.6764], ["O", "4i", 0.2276, 0, 0.462], ["O", "4i", 0.4286, 0, 0.2938], ["O", "8j", 0.1627, 0.2949, 0.2343], ["Cl", "4i", 0.1314, 0, 0.9268]], "relaxed_in": "r²SCAN", "starting_structure": "a calculated one from the Alexandria database"}, "ground_state": {"method": "r²SCAN", "program": "our DFT code", "energy_above_hull_meV_per_atom": 0, "magnetic_order": "none"}, "notes_on_the_results": {"notes": ["The basins leave out 6% of the cell, where the density is under 0.001 electrons per bohr³."]}, "run_times": {"this_property": ["Our DFT code, r²SCAN single point with Bader charges (14 atoms, 189 k-points): 11 s on 16 vCPUs (Intel Xeon)."]}}